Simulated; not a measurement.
{"formula": "Na3PmEr2S6", "space_group": "C2/m", "property": "refractive index and optical absorption", "method": {"name": "r²SCAN by independent particles, moved to HSE06's gap, without excitons, local fields, phonons or spin–orbit coupling", "program": "our DFT code", "known_error": "We have no test with 4f electrons held in the core, and in our tests on 54 other crystals with direct gaps over 1.2 eV, it missed the refractive index measured below the gap by 3% on average."}, "notes": ["The 4f electrons of Pm and Er are held in the core, so every transition from or to them is missing, and the real crystal can absorb light below these onsets.", "The onsets share the error of HSE06's gap. In our tests on six semiconductors with 4f electrons in the core, HSE06's gap was narrower than the measured one, mostly an edge of absorption, by 0.35 eV on average and by up to 0.6.", "Coordinates of k are in the reciprocal axes of the conventional cell.", "The remaining notes are on the crystal's structure and ground state.", "Pm and Er are calculated as trivalent, with their 4f electrons held in the core, so those moments and levels are left out. Their PAW files are pslibrary's, regenerated with an added f projector that was set by agreement with VASP.", "The gap in r²SCAN is usually too narrow, but the 4f levels that are left out, above all Pr's and Tb's, can really lie inside a wide gap, and make the real one narrower still."], "values": {"refractive_index_at_long_wavelengths": 2.22, "electronic_permittivity": 4.92, "refractive_index_at_589_nm": 2.32, "refractive_index_at_589_nm_by_polarisation": {"perpendicular to the ab plane": 2.23, "along a": 2.37, "along b": 2.37}, "birefringence_at_long_wavelengths": 0.117, "birefringence_at_589_nm": 0.145, "abbe_number": 15, "onset_of_direct_absorption_at_1_per_μm_eV": 3.95, "onset_above_band_gap_eV": 0.76, "onset_of_direct_absorption_at_10_per_μm_eV": 4.03, "direct_absorption_at_589_nm_per_μm": 0, "efficiency_of_an_ideal_solar_cell_0.5_μm_thick_by_direct_absorption_percent": 0.1}, "structure": {"cell": {"a": 6.904, "b": 11.958, "c": 7.01, "beta": 109.2}, "sites": [["Na", "2a", 0, 0, 0], ["Na", "4g", 0, 0.3339, 0], ["Pm", "2d", 0, 0.5, 0.5], ["Er", "4h", 0, 0.1668, 0.5], ["S", "4i", 0.2337, 0, 0.7293], ["S", "8j", 0.2477, 0.3287, 0.7284]], "relaxed_in": "r²SCAN", "starting_structure": "a calculated one from the Alexandria database"}, "ground_state": {"method": "r²SCAN", "program": "our DFT code", "energy_above_hull_meV_per_atom": 4, "magnetic_order_without_4f_moments": "none"}, "notes_on_the_results": {"notes": ["Every transition is moved up by 0.56 eV, which makes the least direct gap 3.56 eV, as in HSE06. The band gap in HSE06 is 3.19 eV, and without phonons nothing is absorbed between the two.", "The transition across r²SCAN's least direct gap, at a point near k = (0, 0.85, 0), is forbidden or nearly so: its Kane energy 2|p|²/m is under 0.01 eV. The first transition at that point whose mean Kane energy is 1 eV or more lies 0.55 eV higher.", "Direct absorption that is under 1 per μm, but can still matter in a thick piece, begins at the least direct gap of 3.56 eV.", "The polarisations' onsets lie close together: their spread, from where one reaches 1 per μm to where all do, is 0.04 eV.", "Up to 11 eV, the mean ε₂, smoothed by 0.1 eV, has peaks of 8.7 at 4.6 eV and 9.4 at 7.3 eV.", "Sunlight (AM1.5G) offers 1.1 mA/cm² above the band gap of 3.19 eV, of which a film 500 nm thick on a mirror, with no reflection at its front, absorbs 0.0 by direct transitions. With only the radiative loss of a perfect absorber with that gap, a film's efficiency would be 0.1%. With so indirect a gap a real film also absorbs with a phonon's help, as silicon does, and could be far more efficient."]}, "run_times": {"this_property": ["Our DFT code, HSE06 single point with band energies (12 atoms, 36 k-points, bands at 4 k-points): 2.1 min on 16 vCPUs (Intel Xeon).", "Our DFT code, r²SCAN single point with independent-particle optics (12 atoms, 4×4×4 k-mesh, 115 bands, k·p interpolation between the k-points): 2.0 min on 4 vCPUs (Intel Xeon).", "Our DFT code, r²SCAN single point with independent-particle optics (12 atoms, 4×4×4 k-mesh, 1 k-point for the optics, 39 empty bands): 33 s on 4 vCPUs (Intel Xeon).", "Together these used 44 vCPU-minutes."]}}